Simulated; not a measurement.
{"formula": "ZrCoAl", "space_group": "P-62m", "property": "magnetic ground state among collinear orders", "method": {"name": "r²SCAN", "program": "dft", "known_error": "On metals of V to Ni other than oxides and halides in our tests, it told rightly whether a magnet has a net moment or is an antiferromagnet in 82 of 96, made strong magnets' net moments 14% too large on average, and gave moments to 13 of 22 that have no magnetic order. Its competing phases and elements may have used any of our builds. Put on one zero, their energies agreed within 0.13 meV per atom in nine of ten, but about one magnetic run in fifty ended in another state."}, "notes": ["The moments are spins alone, and a site's is that within a sphere whose radius is about 0.4 of its atom's shortest bond.", "A label such as Co1 counts that element's sites, in the structure's order.", "The polarisation is averaged over about 0.1 eV.", "Moments that are too large can reverse the polarisation's sign, as they do in iron.", "r²SCAN puts the magnetic metals Cr, Fe and Co too low in energy beside many of their compounds, so one that has been made can seem unstable, most of all where that element is among its competing phases.", "In our tests r²SCAN made most magnetic metals' net moments too large, a few by over half. A weak moment can be several times too large, and even a large one may not be real."], "caution": "Some of these results are doubtful; see the notes after them.", "values": {"magnetic_order": "ferrimagnetic", "kind_of_order_is_decided_in_this_method": false, "net_moment_μB_per_formula_unit": 0.31, "magnetisation_T": 0.075, "site_moments_μB": {"Co1": 0.94, "Co2": [1.02, -1.02]}, "spin_polarisation_at_fermi_level_percent": 8, "list_of_orders": [{"order": "the ground state's order (spins opposed in none of the Co1–Co1 pairs at 3.31 Å, all of the Co2–Co2 pairs at 4.05 Å and half of the Co1–Co2 pairs at 4.38 Å)", "energy_meV_per_magnetic_atom": -29}, {"order": "spins opposed in none of the Co1–Co1 pairs at 3.31 Å, 2/3 of the Co2–Co2 pairs at 4.05 Å and 2/3 of the Co1–Co2 pairs at 4.38 Å", "energy_meV_per_magnetic_atom": -22}, {"order": "spins opposed in none of the Co1–Co1 pairs at 3.31 Å, 2/3 of the Co2–Co2 pairs at 4.05 Å and 1/3 of the Co1–Co2 pairs at 4.38 Å", "energy_meV_per_magnetic_atom": -14.3}, {"order": "parallel spins (0.7 μB on Co)", "energy_meV_per_magnetic_atom": 0}, {"order": "spins opposed in all of the Co1–Co1 pairs at 3.31 Å, all of the Co2–Co2 pairs at 4.05 Å and half of the Co1–Co2 pairs at 4.38 Å (0.4 μB on Co)", "energy_meV_per_magnetic_atom": 42}]}, "structure": {"cell": {"a": 7.038, "c": 3.304}, "sites": [["Zr", "3f", 0.407, 0, 0], ["Co", "1a", 0, 0, 0], ["Co", "2d", "1/3", "2/3", 0.5], ["Al", "3g", 0.7452, 0, 0.5]], "relaxed_in": "r²SCAN", "starting_structure": "a calculated one from the Open Quantum Materials Database"}, "ground_state": {"method": "r²SCAN", "program": "dft", "energy_above_hull_meV_per_atom": 9}, "notes_on_the_results": {"notes": ["By their coarse meshes of k-points, the list's energies can be several meV off.", "The magnetic order is undecided, since most of the net moment is that of Co spins, alone or in chains or layers, on which the other spins' couplings largely cancel, and no order was obtained that differs only in that these alternate. The values are for the one that ends lowest. Spins are parallel out to 3.30 Å, and opposed in all of the Co2–Co2 pairs at 4.06 Å and in half of the Co1–Co2 pairs at 4.39 Å.", "This is the lowest state found from ten collinear starts. The list's distances and energies, per Co, are from rougher runs with fewer k-points, on the structure relaxed from parallel spins. With the two compared states relaxed and with the full k-points, this state lies 29 meV per Co below parallel spins. The list leaves out further states, from −9.0 up."]}}